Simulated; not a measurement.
{"material": "amorphous In₄₇Sn₂₈Al₁₈Zn₇ oxide", "family": "amorphous oxide semiconductors", "design": {"base": "In", "second": "Sn", "second_percent": 28, "third": "Al", "third_percent": 18, "fourth": "Zn", "fourth_percent": 7}, "nominal_atomic_percent": {"Al": 6.91, "In": 18.04, "O": 61.61, "Sn": 10.75, "Zn": 2.69}, "method": "One cell of this glass, which learned potentials quenched from the melt and DFT then relaxed. One cell's values scatter about the glass's. Springs kept the hot anions from pairing. So fast a quench leaves more disorder than a real glass has, and the composition may really crystallise or unmix. VASP then calculated the cells in r²SCAN+rVV10 at one k-point, without spin. A cell counts as relaxed if no force is over 0.15 eV/Å. A learned potential proposes how the ions follow a strain or a field, and directions in which it slides are pinned. That can leave one cell's modulus a fifth too high. The moduli are Voigt's averages, an upper bound. Neighbours are counted within 1.32 times the cation's usual distance to its three nearest anions, and their means are over the cations. The mean bond length averages each kind of bond's median. The formation energy is from the elements' crystals and molecules, whose runs had their own cutoff and k-meshes, with no correction. The electrons' responses are plain r²SCAN's. ε∞ is from our DFT code, by perturbation theory on a 3×3×3 mesh, with the cells as VASP had relaxed them. The ions' part of κ is VASP's, with Born charges from a finite field at one k-point. The spectrum is VASP's, of independent electrons on a 3×3×3 mesh, with the empty bands raised by HSE06's shift. Tauc's line is fitted where α is 30,000 to 200,000 per cm, and no gap is given where it ends well below the cells' lowest transitions. The index is at 633 nm, from our DFT code's ε∞, with that spectrum's dispersion.", "check_against_measurements": {"summary": "Against measurements on dense films and bulk glasses of oxides and oxynitrides, this method's mean error, and its root-mean-square error in a change, were: density 1% low and 5% (45 cases); Young's modulus 18% low and 21% (29 cases); index 1% high and 3% (34 cases); dielectric constant κ 3% low and 37% (76 cases); Tauc gap 13% low and 23% (31 cases, and 1 with no value). Over amorphous materials of all sorts, they were 1% high and 2% for 50 bond lengths, and 1% high and 13% for 53 coordination numbers. No formation energy or thermal conductivity was compared. Those cases had ε∞ from VASP's finite field at one k-point, so the index and κ with our DFT code's ε∞ haven't been compared with measurements.", "properties": {"density": {"bar": "met", "least_change_taken_as_resolved": "12%"}, "Young's modulus": {"bar": "missed, with an error in a change of 21% (23% among films), against a bar of 11% and 64% for predicting no change", "least_change_taken_as_resolved": "26%"}, "refractive index": {"bar": "missed, with an error in a change of 4.1% among films, against a bar of 3.5% and 19% for predicting no change", "least_change_taken_as_resolved": "7%"}, "dielectric constant κ": {"bar": "missed, with an error in a change of 37% (45% among films), against a bar of 15% and 90% for predicting no change", "least_change_taken_as_resolved": "57%"}, "mean bond length": {"bar": "missed, with an error in a change of 2.7% among films, against a bar of 2% and 22% for predicting no change", "least_change_taken_as_resolved": "4%"}, "mean coordination number": {"bar": "missed, with an error in a change of 13% (15% among films), against a bar of 10% and 69% for predicting no change", "least_change_taken_as_resolved": "17%"}}}, "atoms_in_the_cell": {"Al": 7, "In": 19, "O": 63, "Sn": 11, "Zn": 2}, "density_g_per_cm3": 6.263, "youngs_modulus_gpa": 127.243, "mean_coordination": 5.59, "mean_bond_length_angstrom": 2.078, "formation_energy_ev_per_atom": -2.016, "static_dielectric_constant": 15.693, "refractive_index": 2.076, "bulk_modulus_gpa": 119.624, "shear_modulus_gpa": 48.099, "electronic_dielectric_constant": 4.115, "hse06_gap_between_levels_at_gamma_ev": 2.523, "failures": [], "structure_from_the_learned_potential": {"cubic_cell_side_angstrom": 10.863, "positions_angstrom": {"Al": [[4.919, 5.437, 8.167], [0.403, 7.089, 6.332], [10.815, 5.469, 3.52], [3.625, 0.636, 5.431], [10.799, 4.934, 0.423], [8.184, 1.991, 7.648], [5.119, 10.747, 0.18]], "In": [[5.218, 2.655, 8.758], [1.64, 8.83, 4.293], [1.708, 6.313, 9.274], [8.023, 5.435, 6.658], [4.819, 5.175, 0.814], [9.489, 10.301, 2.934], [2.434, 1.308, 8.428], [6.934, 7.946, 1.366], [8.205, 10.337, 9.934], [2.306, 4.087, 5.609], [6.316, 10.013, 4.236], [4.159, 2.022, 2.807], [1.579, 10.655, 0.973], [7.623, 4.725, 9.935], [10.707, 7.909, 1.182], [10.706, 3.83, 7.826], [8.521, 2.015, 4.87], [5.389, 3.365, 5.424], [2.319, 3.134, 0.194]], "O": [[6.896, 3.975, 1.109], [5.441, 1.283, 1.203], [6.082, 2.931, 3.379], [2.14, 7.748, 6.001], [1.203, 1.334, 10.376], [2.003, 0.019, 4.923], [4.515, 4.088, 7.154], [8.279, 1.286, 0.223], [4.101, 9.941, 6.27], [2.819, 6.126, 0.24], [9.156, 5.452, 8.457], [0.291, 6.937, 4.456], [1.218, 2.385, 6.821], [10.466, 0.887, 1.616], [8.714, 2.982, 2.973], [1.452, 10.58, 7.805], [5.034, 8.849, 8.474], [0.56, 9.434, 2.606], [10.734, 9.314, 5.845], [0.954, 5.297, 6.722], [10.671, 6.519, 10.471], [3.867, 5.042, 4.507], [6.899, 1.971, 6.138], [3.257, 2.94, 9.285], [7.676, 0.521, 3.162], [6.838, 4.908, 5.047], [4.337, 1.362, 7.06], [4.738, 0.583, 9.459], [6.786, 9.888, 6.252], [7.18, 3.204, 8.566], [5.925, 5.923, 2.534], [9.052, 3.406, 6.511], [3.453, 2.434, 4.857], [8.224, 8.756, 8.303], [10.422, 1.118, 4.343], [0.943, 4.358, 9.774], [3.108, 7.723, 2.984], [1.597, 8.655, 0.235], [9.021, 5.634, 3.543], [9.331, 4.008, 0.068], [0.491, 3.349, 1.248], [0.376, 7.492, 8.104], [5.348, 4.7, 9.753], [9.757, 9.091, 10.422], [5.837, 8.379, 3.115], [4.717, 0.399, 4.047], [5.178, 7.388, 5.727], [5.155, 7.314, 0.355], [3.71, 9.986, 0.907], [0.707, 3.933, 4.037], [6.552, 9.699, 0.164], [8.873, 8.304, 2.141], [9.745, 2.134, 8.786], [7.751, 6.893, 10.41], [8.428, 9.241, 4.45], [7.268, 0.573, 8.452], [2.199, 1.411, 2.244], [0.296, 5.908, 1.89], [3.676, 3.676, 1.599], [6.475, 6.185, 7.918], [9.257, 0.579, 6.629], [9.224, 7.183, 6.224], [3.532, 6.543, 8.233]], "Sn": [[5.548, 10.647, 7.648], [0.508, 2.239, 2.958], [4.693, 6.783, 3.951], [3.835, 8.107, 6.964], [9.487, 7.412, 9.151], [7.368, 4.601, 3.104], [0.462, 0.414, 6.232], [3.34, 7.973, 0.956], [10.108, 2.116, 10.76], [8.747, 9.356, 6.434], [7.211, 1.989, 1.789]], "Zn": [[6.342, 7.68, 9.225], [9.106, 7.468, 4.131]]}}, "structure_relaxed_by_dft": {"cubic_cell_side_angstrom": 10.848, "positions_angstrom": {"Al": [[4.91, 5.436, 8.155], [0.394, 7.086, 6.32], [10.81, 5.461, 3.523], [3.613, 0.641, 5.413], [10.783, 4.925, 0.428], [8.173, 1.987, 7.636], [5.111, 10.73, 0.174]], "In": [[5.213, 2.647, 8.746], [1.639, 8.822, 4.289], [1.705, 6.327, 9.27], [8.007, 5.422, 6.655], [4.816, 5.17, 0.812], [9.479, 10.29, 2.922], [2.43, 1.288, 8.428], [6.926, 7.934, 1.369], [8.205, 10.328, 9.915], [2.309, 4.081, 5.609], [6.308, 10.003, 4.238], [4.152, 2.017, 2.794], [1.581, 10.637, 0.958], [7.612, 4.723, 9.924], [10.702, 7.901, 1.184], [10.695, 3.825, 7.821], [8.511, 2.009, 4.856], [5.382, 3.35, 5.42], [2.318, 3.146, 0.187]], "O": [[6.887, 3.972, 1.103], [5.441, 1.278, 1.192], [6.084, 2.924, 3.375], [2.136, 7.736, 5.994], [1.204, 1.329, 10.352], [1.988, 0.025, 4.924], [4.498, 4.095, 7.136], [8.268, 1.283, 0.225], [4.091, 9.932, 6.252], [2.815, 6.105, 0.245], [9.145, 5.44, 8.447], [0.291, 6.935, 4.45], [1.21, 2.369, 6.823], [10.45, 0.882, 1.61], [8.724, 2.982, 2.96], [1.447, 10.537, 7.806], [5.014, 8.845, 8.472], [0.573, 9.422, 2.595], [10.724, 9.287, 5.852], [0.946, 5.29, 6.707], [10.653, 6.51, 10.464], [3.852, 5.044, 4.492], [6.896, 1.958, 6.125], [3.256, 2.933, 9.267], [7.663, 0.524, 3.154], [6.83, 4.897, 5.043], [4.338, 1.368, 7.031], [4.706, 0.576, 9.442], [6.776, 9.861, 6.254], [7.172, 3.214, 8.538], [5.927, 5.918, 2.536], [9.048, 3.39, 6.498], [3.439, 2.435, 4.84], [8.209, 8.746, 8.299], [10.403, 1.105, 4.338], [0.94, 4.357, 9.758], [3.105, 7.718, 2.98], [1.604, 8.634, 0.197], [9.013, 5.628, 3.539], [9.316, 3.999, 0.066], [0.493, 3.346, 1.249], [0.367, 7.481, 8.092], [5.339, 4.692, 9.733], [9.767, 9.094, 10.408], [5.826, 8.374, 3.113], [4.704, 0.394, 4.028], [5.166, 7.374, 5.729], [5.151, 7.306, 0.349], [3.706, 9.973, 0.911], [0.712, 3.925, 4.038], [6.541, 9.677, 0.146], [8.86, 8.303, 2.131], [9.728, 2.121, 8.774], [7.75, 6.882, 10.415], [8.422, 9.243, 4.445], [7.242, 0.589, 8.454], [2.193, 1.403, 2.244], [0.298, 5.898, 1.891], [3.682, 3.666, 1.591], [6.466, 6.19, 7.912], [9.24, 0.562, 6.638], [9.204, 7.172, 6.214], [3.527, 6.543, 8.232]], "Sn": [[5.537, 10.634, 7.637], [0.504, 2.234, 2.954], [4.688, 6.776, 3.948], [3.824, 8.106, 6.96], [9.47, 7.402, 9.146], [7.362, 4.596, 3.102], [0.456, 0.408, 6.24], [3.335, 7.96, 0.955], [10.098, 2.112, 10.743], [8.736, 9.337, 6.428], [7.207, 1.991, 1.784]], "Zn": [[6.329, 7.679, 9.228], [9.082, 7.462, 4.117]]}}, "run_times": ["r²SCAN response to a field in our DFT code, 4 runs (99 to 104 atoms): 25 to 33 s each on one H100."]}